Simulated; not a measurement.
{"formula": "Y2CoRhO6", "space_group": "P2_1/c", "property": "band gap under pressure", "method": {"name": "r²SCAN+U (U = 2.3 eV on Co), from cells of slightly less and more volume with the shape and atoms relaxed, at 0 K", "program": "dft", "known_error": "In our tests of r²SCAN on nine mostly stiff crystals without moments, the gap's dE/d ln V was on average 1.0 eV from the measured one and its dE/dP 7 meV per GPa, though a soft crystal's error per GPa can be many times that."}, "notes": ["The remaining notes are on the crystal's structure and ground state.", "In a compound of low-spin Fe, Co or Ni without moments, the gap in r²SCAN+U can be too wide as well as too narrow."], "structure": {"cell": {"a": 5.185, "b": 5.59, "c": 9.139, "beta": 125.08}, "sites": [["Y", "4e", 0.2259, 0.0775, 0.7497], ["Co", "2a", 0, 0, 0], ["Rh", "2d", 0.5, 0, 0.5], ["O", "4e", 0.12, 0.2036, 0.4421], ["O", "4e", 0.2524, 0.6863, 0.4459], ["O", "4e", 0.3574, 0.0393, 0.2422]], "relaxed_in": "r²SCAN+U (U = 2.3 eV on Co)", "starting_structure": "a calculated one from the Alexandria database"}, "values": {"gap_slope_with_pressure_meV_per_GPa": 6.8, "gap_slope_with_log_volume_eV": -1.46, "least_direct_gap_slope_with_log_volume_eV": -1.46, "hydrostatic_bulk_modulus_GPa": 214}, "ground_state": {"method": "r²SCAN+U", "program": "dft", "energy_above_hull_meV_per_atom": 24, "band_gap_eV": 1.25, "magnetic_order": "none"}, "notes_on_the_results": {"notes": ["With 2% less and more volume (steps of 0.02 in ln V), and the shape and atoms relaxed, the pressure changes by +4.47 and −4.09 GPa, which is a bulk modulus of 214 GPa. Each 1% of volume changes a by 0.42%, b by 0.22% and c by 0.36%, and the angles too.", "The r²SCAN+U gap changes by +30 meV when squeezed and by −29 meV when stretched, so dE/d ln V is −1.46 eV and dE/dP is 6.8 meV per GPa.", "The gap stays direct, so the least direct gap has nearly the same slope."]}, "run_times": {"this_property": ["r²SCAN+U relaxation in a fixed cell, 7 runs (20 atoms, 200 k-points): from 19 s to 35 s (both of those: 4 steps) on 16 vCPUs, summing to 3.2 min.", "r²SCAN+U single point with band energies, 3 runs (20 atoms, 200 k-points): from 9 s (bands at 53 k-points) to 23 s (bands at 68 k-points) on 16 vCPUs, summing to 41 s.", "Together these used 62 vCPU-minutes."]}}